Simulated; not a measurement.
{"formula": "EuAu5", "space_group": "P6/mmm", "property": "magnetic moments under pressure", "method": {"name": "r²SCAN, from cells of slightly less and more volume with the shape and atoms relaxed, at 0 K", "program": "dft", "known_error": "In our tests of r²SCAN on three strongly magnetic metals, the net moment's fall with pressure was within 12% of the measured one in two of them, but three times too small in YFe₂, and in 29 crystals whose d ln m/d ln V was 1 or more, another meta-GGA found no magnetic order in half, and typically differed by a factor of two in the rest."}, "notes": ["The values leave out spin–orbit coupling.", "The remaining notes are on the crystal's structure and ground state.", "r²SCAN puts Eu's filled 4f levels too high, which narrows the gap of a compound of divalent Eu or closes it, and its volume can be 5% too small.", "r²SCAN can choose the wrong magnetic order in a metal."], "caution": "The crystal's structure or ground state is in some doubt; see the notes after the results.", "structure": {"cell": {"a": 5.6, "c": 4.642}, "sites": [["Eu", "1a", 0, 0, 0], ["Au", "2c", "1/3", "2/3", 0], ["Au", "3g", 0.5, 0, 0.5]], "relaxed_in": "r²SCAN", "starting_structure": "a measured one from the Crystallography Open Database"}, "values": {"log_moment_slope_with_log_volume": 0.01, "hydrostatic_bulk_modulus_GPa": 108}, "ground_state": {"method": "r²SCAN", "program": "dft", "energy_above_hull_meV_per_atom": 4, "magnetic_order": "ferromagnetic"}, "notes_on_the_results": {"notes": ["With 2% less and more volume (steps of 0.02 in ln V), and the shape and atoms relaxed, in the same magnetic order, the pressure changes by +2.29 and −2.04 GPa, which is a bulk modulus of 108 GPa. Each 1% of volume changes a by 0.38% and c by 0.24%.", "The integral of the spin density's size, which is 1.20 μB per atom, changes by −0.02% when squeezed and by +0.01% when stretched, so d ln m/d ln V is 0.01. The net moment changes by −0.002 and +0.002 μB per formula unit.", "The remaining notes are on the crystal's structure and ground state.", "Spin–orbit coupling takes the ground state's density of states at the Fermi level from 0.41 to 0.57 per eV per atom. So large a change may come from a sharp peak, and is then unreliable."]}, "run_times": {"this_property": ["r²SCAN relaxation in a fixed cell, 7 runs (6 atoms, 891 k-points, spin-polarised, 1 step): 11 to 17 s each on 16 vCPUs (AMD EPYC), summing to 98 s."]}}